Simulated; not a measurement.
{"formula": "InIrBr6", "space_group": "C2", "property": "band gap", "method": {"name": "HSE06, without phonons or spin–orbit coupling, but for the values that name the coupling", "program": "dft", "known_error": "In our tests on nine compounds of Pd, Pt or Ir without moments, none an oxide, fluoride or chloride, HSE06 missed the measured gap by 0.3 eV on average, either way."}, "notes": ["If this gap lies between the filled and the empty d levels of Ir, excitations within that shell can absorb light far below it.", "HSE06's band edges were sought on its k-mesh, at points where the ground state's bands lie at or near their edges, and where its own levels pointed to a narrower gap. So a place that symmetry doesn't fix is usually taken from those bands, and is only rough.", "The change that spin–orbit coupling makes to the gap is from HSE06 made self-consistent with it.", "Coordinates of k are in the reciprocal axes of the conventional cell."], "structure": {"cell": {"a": 6.59, "b": 11.373, "c": 6.475, "beta": 109.12}, "sites": [["In", "2a", 0, 0, 0], ["Ir", "2a", 0, 0.6664, 0], ["Br", "4c", 0.226, 0.8213, 0.2401], ["Br", "4c", 0.2324, 0.6651, 0.7648], ["Br", "4c", 0.2323, 0.5132, 0.2381]], "relaxed_in": "r²SCAN+rVV10", "starting_structure": "a calculated one from the Open Quantum Materials Database"}, "values": {"band_gap_eV": 3.16, "gap_type": "indirect", "valence_top_at": "near k = (0.5, 0, −0.54)", "conduction_bottom_at": "zone-boundary point k = (0, 1, 0.5)", "least_direct_gap_eV": 3.22, "least_direct_gap_at": "near k = (0.45, 0.02, −0.44)", "band_gap_with_spin_orbit_eV": 3.1, "gap_type_with_spin_orbit": "indirect, but nearly direct", "least_direct_gap_with_spin_orbit_eV": 3.12}, "ground_state": {"method": "r²SCAN+rVV10", "program": "dft", "energy_above_hull_meV_per_atom": 0, "band_gap_eV": 2.13, "band_gap_with_spin_orbit_eV": 2.07, "magnetic_order": "none"}, "run_times": {"this_property": ["HSE06 single point with band energies, 2 runs (8 atoms): 13 s (3×3×3 k-mesh, bands at 3 k-points) and 17 s (36 k-points, bands at 7 k-points) on 16 vCPUs (AMD EPYC).", "HSE06+SOC single point with band energies (8 atoms, 3×3×3 k-mesh, bands at 3 k-points): 84 s on 16 vCPUs (AMD EPYC).", "Together these used 30 vCPU-minutes."]}}